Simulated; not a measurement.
{"formula": "NiFeSnO4", "space_group": "Imma", "property": "Mössbauer parameters", "of": {"nucleus": "119Sn"}, "method": {"name": "r²SCAN", "program": "dft", "known_error": "In our tests its isomer shifts missed 27 measured ones by 0.12 mm/s on average, and its splittings were typically a quarter off, and too large for tin(II)."}, "notes": ["The parameters are for atoms at rest. Velocities are for the γ ray of 23.87 keV. They are calculated without the U, on the structure and in the magnetic order that r²SCAN+U gave. The splitting has the sign of eQVzz, for the excited level's tabulated quadrupole moment Q of −132 mb (Stone, IAEA, INDC(NDS)-0833, 2021).", "The hyperfine field rests on the calculated magnetic order, leaves out its orbital and dipolar parts, and isn't given as a value. At Sb in Pd₂MnSb it was 15% too large (Phys. Rev. C 13, OSTI 7362589).", "The isomer shift is against CaSnO₃ or SnO₂, from the density at the nucleus by a straight line that is fitted to the measured shifts of 27 sites. How well it ranks similar crystals hasn't been tested.", "Spin–orbit coupling is left out, which can move the gradients at and beside Sn. In our tests it moved some heavy elements' by next to nothing, and Bi's in Bi₂Se₃ by over half.", "The gradients are those of the magnetic state, whose order, uneven filling of the orbitals or slight distortion can give a site a gradient or an asymmetry that the structure's symmetry forbids.", "Where the asymmetry is near 1, the signs and Vzz's axis say little.", "The remaining notes are on the crystal's structure and ground state.", "In our tests on oxides, the gap in r²SCAN with a U missed measured ones by 0.5 eV on average, and was about as often too wide as too narrow.", "r²SCAN+U can choose the wrong magnetic order, or give one to a crystal that really has none."], "caution": "Some of these results are doubtful; see the notes after them.", "structure": {"cell": {"a": 6.05, "b": 6.284, "c": 8.577}, "sites": [["Ni", "4c", 0.25, 0.25, 0.25], ["Fe", "4e", 0, 0.25, 0.6476], ["Sn", "4a", 0, 0, 0], ["O", "8h", 0, 0.0232, 0.2378], ["O", "8i", 0.229, 0.25, 0.0049]], "relaxed_in": "r²SCAN+U (U = 2.4 eV on Ni and 2.5 eV on Fe)", "starting_structure": "a calculated one from the Alexandria database"}, "values": {"sites": {"Sn": {"isomer_shift_mm_per_s": 0.33, "quadrupole_splitting_mm_per_s": -0.74, "Vzz_1e21_V_per_m2": 7.82, "asymmetry": 0.94, "Vzz_axis": "along a", "contact_hyperfine_field_T": null}}}, "ground_state": {"method": "r²SCAN+U", "program": "dft", "energy_above_hull_meV_per_atom": 34, "magnetic_order": "antiferromagnetic"}, "notes_on_the_results": {"notes": ["At Sn the calculation gives a contact hyperfine field of zero.", "By Löwdin's projections, Sn's valence shell holds 0.87 s and 1.52 p electrons, of which the p orbital along the axis of Vzz holds 0.50 electrons, and the two across it 0.51 each on average. These counts move charge from anions to cations, so they compare only between sites with like neighbours, and to about 0.03 electron. In our tests an imbalance of under 0.2 electron followed the gradient poorly. In a few test crystals an s electron was worth about +3.6 mm/s of shift, and a p electron −0.4.", "By the DFT code in r²SCAN the crystal is a metal, with moments of up to 3.28 μB, so these values are of another state than the DFT code's in r²SCAN+U.", "The remaining notes are on the crystal's structure and ground state.", "The lowest calculated mixture of competing phases rests on the fitted energy of Ni, with which that metal's compounds are usually off by 0.1 eV for each of its atoms, and seldom by over 0.3. Alloys and other metal-rich compounds of Ni are left out in r²SCAN+U, and one of them might lower the mixture.", "The electrons with a U may settle in several states, and this is the lowest that a search found in this cell."]}, "run_times": {"this_property": ["r²SCAN single point (28 atoms, 36 k-points, spin-polarised): 60 s on 4 vCPUs (AMD EPYC).", "r²SCAN single point, 2 runs (28 atoms, 280 k-points, spin-polarised): 82 to 91 s each on 16 vCPUs (AMD EPYC).", "r²SCAN single point with electric field gradients, 2 runs (28 atoms, spin-polarised): 62 s (180 k-points) and 95 s (288 k-points) on 16 vCPUs (AMD EPYC).", "Together these used 92 vCPU-minutes."]}}